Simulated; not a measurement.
{"formula": "V4WMn5", "space_group": "P4/mmm", "property": "relaxed structure and formation energy", "method": {"name": "r²SCAN", "program": "dft", "known_error": "On magnetic metals in our tests, it missed measured formation enthalpies by 0.08 eV per atom and volumes by 2% on average. Its competing phases and elements may have used any of our builds. Put on one zero, their energies agreed within 0.13 meV per atom in nine of ten, but about one magnetic run in fifty ended in another state."}, "notes": ["A learned potential took the relaxation's first steps, and DFT finished it. No distortion of lower symmetry was looked for, except any that an order of spins or orbitals brings, so the crystal may be unstable against one.", "The values with spin–orbit coupling rest on a further run, with no atom moved and the spins started along c. All the others leave it out.", "The hull is built from a list of measured and predicted phases of these elements, in the same method. Most of those were relaxed by a learned potential and then loosely by DFT, which in a few left the potential's cell as it was.", "In our tests the cohesive energies of 22 transition metals missed by 0.4 eV per atom on average, and a compound carries its elements' errors in proportion.", "The states at the Fermi level are averaged over about 0.1 eV.", "A label such as V1 counts that element's sites, in the structure's order.", "The formation energy is relative to bcc V, bcc W and antiferromagnetic δ-Mn (lower in r²SCAN than its usual form).", "Our list of phases has no other structure of this formula, so none was compared.", "r²SCAN can give a metal moments that are too large, or that the real one lacks, and can choose the wrong order.", "r²SCAN's large moments on V made several metals' volumes over 5% too large in our tests."], "structure": {"cell": {"a": 2.963, "c": 15.102}, "sites": [["V", "2g", 0, 0, 0.2021], ["V", "2g", 0, 0, 0.4007], ["W", "1a", 0, 0, 0], ["Mn", "1d", 0.5, 0.5, 0.5], ["Mn", "2h", 0.5, 0.5, 0.1062], ["Mn", "2h", 0.5, 0.5, 0.3027]], "relaxed_in": "r²SCAN", "before_relaxation": {"source": "a calculated one from the Alexandria database", "space_group": "P4/mmm", "cell": {"a": 2.896, "c": 14.557}, "sites": [["V", "2g", 0, 0, 0.2058], ["V", "2g", 0, 0, 0.4019], ["W", "1a", 0, 0, 0], ["Mn", "1d", 0.5, 0.5, 0.5], ["Mn", "2h", 0.5, 0.5, 0.108], ["Mn", "2h", 0.5, 0.5, 0.303]]}}, "values": {"formation_energy_eV_per_atom": -0.121, "energy_above_hull_meV_per_atom": 61, "cohesive_energy_eV_per_atom": 4.4, "band_gap_eV": 0.0, "states_at_fermi_level_per_eV_per_atom": 0.6, "unenhanced_sommerfeld_coefficient_mJ_per_K2_per_mol_of_atoms": 1.42, "density_g_per_cm3": 8.3, "volume_Å3_per_atom": 13.26, "magnetic_order": "ferrimagnetic", "kind_of_order_is_decided_in_this_method": true, "net_moment_μB_per_formula_unit": 2.48, "formation_energy_with_spin_orbit_eV_per_atom": -0.121, "band_gap_with_spin_orbit_eV": 0.0, "states_at_fermi_level_with_spin_orbit_per_eV_per_atom": 0.57, "dimensions_of_bonding": 3, "is_polar": false, "nearest_neighbours_Å": {"V–Mn": 2.55, "W–Mn": 2.64}, "neighbours": {"V1": "8 Mn (4 at 2.55 and 4 at 2.59 Å), 5 V (4 at 2.96 and 1 at 3.00 Å) and 1 W at 3.05 Å", "V2": "8 Mn (4 at 2.57 and 4 at 2.58 Å) and 6 V (4 at 2.96 and 2 at 3.00 Å)", "W": "8 Mn at 2.64 Å, 4 W at 2.96 Å and 2 V at 3.05 Å", "Mn1": "8 V at 2.58 Å and 6 Mn (4 at 2.96 and 2 at 2.98 Å)", "Mn2": "4 V at 2.55 Å, 4 W at 2.64 Å and 5 Mn (4 at 2.96 and 1 at 2.97 Å)", "Mn3": "8 V (4 at 2.57 and 4 at 2.59 Å) and 6 Mn (4 at 2.96, 1 at 2.97 and 1 at 2.98 Å)"}, "lowest_mixture_of_other_formulas": [{"formula": "VMn", "space_group": "Pm-3m", "share_of_atoms": 0.543, "formation_energy_eV_per_atom": -0.224, "structure_is_from": "the Materials Project"}, {"formula": "VMn2", "space_group": "I4/mmm", "share_of_atoms": 0.343, "formation_energy_eV_per_atom": -0.161, "structure_is_by_analogy": true}, {"formula": "VW7", "space_group": "P4/mmm", "share_of_atoms": 0.114, "formation_energy_eV_per_atom": -0.056, "structure_is_from": "OQMD"}], "energy_above_that_mixture_meV_per_atom": 61}, "run_times": {"relaxation_and_ground_state": ["The learned potential PET-OMat, first guess at the structure, which DFT may not use (10 atoms): 12 s on 4 vCPUs (AMD EPYC).", "r²SCAN single point, 2 runs (10 atoms, spin-polarised): 32 s (72 k-points) and 70 s (324 k-points, light settings) on 4 vCPUs (AMD EPYC).", "r²SCAN single point, 3 runs (spin-polarised, light settings): from 80 s (20 atoms, 200 k-points) to 2.1 min (10 atoms, 507 k-points) on 16 vCPUs (AMD EPYC), summing to 5.1 min.", "r²SCAN relaxation, 4 runs (10 atoms, 324 k-points): from 10 s (7 steps) to 43 s (spin-polarised, 9 steps) on 16 vCPUs (AMD EPYC), summing to 94 s.", "r²SCAN single point, 75 runs (10 atoms): from 13 s (507 k-points, light settings) to 99 s (507 k-points, spin-polarised, light settings) on 4 vCPUs (AMD EPYC), summing to 62 min.", "r²SCAN single point, 7 runs (20 atoms, 196 k-points, spin-polarised, light settings): 11 to 34 s each on 16 vCPUs, summing to 2.5 min.", "r²SCAN single point, with its SCF unconverged, 2 runs (10 atoms, 507 k-points, spin-polarised, light settings): 7.0 min each on 4 vCPUs (AMD EPYC).", "r²SCAN single point with band energies (10 atoms, 676 k-points, bands at 169 k-points, spin-polarised): 17 s on 16 vCPUs (AMD EPYC).", "r²SCAN single point with density of states (10 atoms, 162 k-points, 1,296-point k-mesh for the density of states, spin-polarised): 16 s on 16 vCPUs (AMD EPYC).", "r²SCAN+SOC single point with density of states (10 atoms, 162 k-points, 1,296-point k-mesh for the density of states): 34 s on 16 vCPUs (AMD EPYC).", "Together these used 8.0 vCPU-hours."]}}